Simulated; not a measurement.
{"material": "amorphous Pr₂Si₂O₇ on GaN", "family": "amorphous insulators on GaN and silicon carbide", "design": {"channel": "GaN", "host": "Si", "guest": "Pr", "share": 0.5, "nitrogen": 0}, "what": "one cell of amorphous Pr₂Si₂O₇", "formula": "Pr18O63Si18", "method": "Quenched from the melt with the learned potential PET-MAD, which also gave the vibrations, and relaxed with its cell in r²SCAN (our DFT code). The gap with vibrations is from one snapshot, so its difference from the gap at rest is noisy. A gap is at Γ. It passes over one filled level for every 20 anions, and up to as many empty ones that are spread over fewer than ten atoms. The optical permittivity is from r²SCAN in VASP.", "check_against_measurements": {"summary": "Barriers for holes were compared with 18 photoemission values from three groups, mostly of simple oxides on GaN. A change of insulator within one group's values was 0.63 eV off, against 1.03 eV for predicting no change, but among the metal oxides alone it was hardly better than predicting no change. Barriers for electrons failed the same check (1.6 eV off, no better than no change), and oxynitrides, the interface's own dipole and the other properties are unchecked.", "properties": {"barrier for holes": {"bar": "missed, with an error in a change of 0.63 eV, where 0.5 was allowed and predicting no change gives 1.03", "least_change_taken_as_resolved": "0.65 eV"}}, "failed": {"barrier for electrons": "an error in a change of 1.63 eV, against a bar of 0.50 and 1.60 for predicting no change"}}, "known_limit": "Against 12 measured cases on GaN and SiC, ten of this method's conduction edges were within about 0.8 eV, as often high as low. MgO's was about 3 eV too low, and that of an oxide of Al and Ti 1.5 eV too high. So a change in the barrier for electrons between insulators was no better than predicting none. Where our DFT code holds a lanthanide's 4f shell in the core, it uses pslibrary's PAW files with an added f projector. That projector was set by agreement with VASP, so a repeat in VASP isn't wholly independent.", "caveats": ["The learned potential treated Pr as La. DFT has Pr with its 4f shell in the core, so the edges leave out any 4f levels.", "By our own rule, a cell is partly crystallised if its cations' strongest Bragg peak is over half a perfect crystal's. Glassy ones have 0.15 to 0.4 of it, and some lie between.", "The hybrid's gaps of these glasses can miss those of real films by about 2 eV either way. Silica's is 9.9 eV against a measured 8.9 (Afanas'ev and Stesmans, 2000), and MgO's barriers on GaN are 2.3 eV for holes and 0.1 for electrons, against a measured 1.2 and 2.8 (Supardan and colleagues, 2019)."], "quench_ps": 13.8, "partly_crystallised": false, "density_g_cm3": 4.759, "optical_permittivity_zz": 3.224, "gap_ev": {"r2scan": 4.856, "hse06": 5.873, "dielectric_dependent_pbe0": 7.17, "dielectric_dependent_pbe0_with_vibrations": 6.72}, "cations": {"Pr": {"anions_around": 7.444, "median_bond_angstrom": 2.519}, "Si": {"anions_around": 4.0, "median_bond_angstrom": 1.63}}, "largest_force_left_ev_angstrom": 0.036, "structure_from_learned_potential": {"lattice_angstrom": [[11.301, 0.0, 0.0], [0.0, 11.301, 0.0], [0.0, 0.0, 11.301]], "sites_fractional": [["Si", 0.6416, 0.9404, 0.4706], ["Si", 0.6816, 0.6239, 0.9593], ["O", 0.4479, 0.8885, 0.0528], ["Pr", 0.9387, 0.6324, 0.39], ["Pr", 0.6439, 0.2154, 0.2432], ["O", 0.0796, 0.7579, 0.6519], ["Si", 0.8713, 0.0027, 0.6029], ["Pr", 0.7809, 0.0881, 0.9348], ["O", 0.2623, 0.1895, 0.3929], ["O", 0.2336, 0.8354, 0.0332], ["Si", 0.0563, 0.2324, 0.8583], ["O", 0.2991, 0.6994, 0.5841], ["O", 0.6388, 0.4043, 0.8572], ["Pr", 0.1504, 0.373, 0.392], ["O", 0.615, 0.3482, 0.6377], ["O", 0.1908, 0.1797, 0.8389], ["O", 0.8396, 0.1166, 0.1751], ["Si", 0.7144, 0.6774, 0.5295], ["O", 0.1235, 0.3823, 0.1807], ["O", 0.4552, 0.2734, 0.7917], ["Pr", 0.2658, 0.3594, 0.7461], ["Si", 0.347, 0.8091, 0.1241], ["O", 0.9466, 0.1248, 0.6012], ["O", 0.0667, 0.6326, 0.9286], ["O", 0.8748, 0.9375, 0.729], ["O", 0.866, 0.4483, 0.2541], ["O", 0.6252, 0.5161, 0.0464], ["O", 0.5219, 0.8452, 0.2577], ["Pr", 0.4033, 0.1174, 0.9587], ["O", 0.9679, 0.1251, 0.8665], ["Si", 0.8712, 0.3534, 0.3611], ["O", 0.1745, 0.9666, 0.4831], ["Pr", 0.5652, 0.1182, 0.6796], ["O", 0.0756, 0.1482, 0.1452], ["Pr", 0.9588, 0.4952, 0.069], ["Si", 0.341, 0.2219, 0.5087], ["Si", 0.5404, 0.3872, 0.754], ["Si", 0.0546, 0.9264, 0.4181], ["O", 0.5124, 0.3065, 0.0395], ["Pr", 0.4652, 0.7132, 0.7159], ["O", 0.2771, 0.2495, 0.0729], ["O", 0.475, 0.6319, 0.396], ["Si", 0.1906, 0.5964, 0.8703], ["Si", 0.1661, 0.6539, 0.6134], ["Pr", 0.9242, 0.7507, 0.7914], ["Si", 0.2298, 0.8478, 0.8882], ["O", 0.0347, 0.6338, 0.1931], ["O", 0.3158, 0.3614, 0.5399], ["O", 0.4874, 0.0725, 0.1742], ["O", 0.6019, 0.6709, 0.8549], ["O", 0.5733, 0.0611, 0.878], ["O", 0.6239, 0.0254, 0.3586], ["O", 0.6047, 0.6303, 0.6036], ["O", 0.8192, 0.597, 0.933], ["O", 0.5456, 0.4103, 0.2683], ["O", 0.4779, 0.2015, 0.4712], ["Si", 0.9644, 0.1283, 0.2371], ["Pr", 0.1396, 0.017, 0.6931], ["O", 0.0132, 0.0074, 0.3022], ["O", 0.2775, 0.7136, 0.8521], ["Si", 0.6314, 0.3744, 0.9987], ["O", 0.5149, 0.9373, 0.5429], ["O", 0.2588, 0.4879, 0.9301], ["O", 0.7425, 0.2991, 0.0438], ["O", 0.9653, 0.2425, 0.3276], ["O", 0.3143, 0.9429, 0.8248], ["O", 0.7327, 0.014, 0.5596], ["O", 0.9444, 0.4168, 0.4682], ["O", 0.0957, 0.879, 0.8574], ["O", 0.8402, 0.6803, 0.5957], ["O", 0.7499, 0.2971, 0.4093], ["O", 0.308, 0.143, 0.6236], ["O", 0.1718, 0.5583, 0.7276], ["O", 0.0598, 0.3105, 0.9822], ["O", 0.0698, 0.7977, 0.357], ["O", 0.7458, 0.1752, 0.7518], ["O", 0.0339, 0.3273, 0.753], ["Pr", 0.3885, 0.0046, 0.3752], ["Pr", 0.8449, 0.3033, 0.6462], ["O", 0.6906, 0.8053, 0.4594], ["O", 0.2868, 0.867, 0.2425], ["O", 0.6772, 0.7302, 0.0609], ["O", 0.2964, 0.4826, 0.3147], ["Pr", 0.3672, 0.4428, 0.1296], ["O", 0.3746, 0.6707, 0.1447], ["Pr", 0.0408, 0.8249, 0.1443], ["Pr", 0.5214, 0.4451, 0.4675], ["Si", 0.7701, 0.8353, 0.0981], ["Pr", 0.2855, 0.6781, 0.3656], ["O", 0.1268, 0.5801, 0.4944], ["O", 0.9402, 0.9201, 0.5049], ["O", 0.4468, 0.4921, 0.7275], ["O", 0.8328, 0.7891, 0.2168], ["Pr", 0.6075, 0.6436, 0.2541], ["O", 0.7288, 0.5866, 0.4162], ["O", 0.8671, 0.8698, 0.9996], ["Si", 0.5421, 0.9401, 0.1541], ["Si", 0.1395, 0.2676, 0.0979], ["O", 0.6772, 0.9489, 0.105]]}, "structure_after_r2scan": {"lattice_angstrom": [[11.227, 0.252, -0.154], [0.252, 11.033, 0.279], [-0.154, 0.279, 11.422]], "sites_fractional": [["Si", 0.6388, 0.9358, 0.4819], ["Si", 0.6893, 0.6324, 0.9562], ["O", 0.4438, 0.893, 0.0518], ["Pr", 0.9387, 0.6605, 0.4279], ["Pr", 0.6516, 0.2085, 0.2353], ["O", 0.0452, 0.7266, 0.6119], ["Si", 0.8653, 0.0032, 0.6031], ["Pr", 0.7846, 0.0865, 0.9338], ["O", 0.2547, 0.1796, 0.4014], ["O", 0.2249, 0.8395, 0.027], ["Si", 0.0556, 0.2442, 0.8637], ["O", 0.2894, 0.7107, 0.5722], ["O", 0.6373, 0.4058, 0.8473], ["Pr", 0.1463, 0.3756, 0.3845], ["O", 0.6065, 0.3483, 0.6309], ["O", 0.1959, 0.1938, 0.8546], ["O", 0.8397, 0.1134, 0.1925], ["Si", 0.7042, 0.659, 0.5349], ["O", 0.1261, 0.3879, 0.1757], ["O", 0.4565, 0.2717, 0.7872], ["Pr", 0.2644, 0.3593, 0.7373], ["Si", 0.3439, 0.8097, 0.1182], ["O", 0.938, 0.1268, 0.5971], ["O", 0.0768, 0.6282, 0.9215], ["O", 0.8725, 0.9325, 0.729], ["O", 0.8445, 0.4615, 0.2364], ["O", 0.6331, 0.5152, 0.0341], ["O", 0.5292, 0.8342, 0.2537], ["Pr", 0.4019, 0.1211, 0.9548], ["O", 0.9799, 0.1264, 0.8718], ["Si", 0.8628, 0.3722, 0.3522], ["O", 0.1623, 0.973, 0.5193], ["Pr", 0.5691, 0.1159, 0.6858], ["O", 0.0695, 0.1529, 0.147], ["Pr", 0.9744, 0.5249, 0.0826], ["Si", 0.3312, 0.2122, 0.5174], ["Si", 0.5359, 0.3894, 0.7463], ["Si", 0.0558, 0.9322, 0.4394], ["O", 0.5066, 0.313, 0.0287], ["Pr", 0.4603, 0.7169, 0.7051], ["O", 0.2767, 0.2416, 0.0831], ["O", 0.4754, 0.6262, 0.3855], ["Si", 0.2026, 0.5926, 0.8671], ["Si", 0.1661, 0.6478, 0.5995], ["Pr", 0.9285, 0.7345, 0.7811], ["Si", 0.2326, 0.8454, 0.8824], ["O", 0.0725, 0.6466, 0.2069], ["O", 0.309, 0.3582, 0.5354], ["O", 0.4879, 0.0728, 0.1715], ["O", 0.6058, 0.6937, 0.8546], ["O", 0.5805, 0.057, 0.8819], ["O", 0.6126, 0.0195, 0.3644], ["O", 0.5894, 0.6158, 0.598], ["O", 0.8272, 0.6019, 0.9271], ["O", 0.5503, 0.4062, 0.256], ["O", 0.4686, 0.1846, 0.4843], ["Si", 0.9668, 0.1384, 0.2455], ["Pr", 0.1278, 0.0419, 0.7074], ["O", 0.027, 0.0196, 0.3188], ["O", 0.292, 0.7089, 0.8565], ["Si", 0.6286, 0.3729, 0.9878], ["O", 0.5129, 0.9249, 0.5512], ["O", 0.269, 0.4738, 0.9258], ["O", 0.7331, 0.2776, 0.0355], ["O", 0.9652, 0.2596, 0.3216], ["O", 0.3124, 0.9512, 0.8318], ["O", 0.7237, 0.0203, 0.5628], ["O", 0.9418, 0.4327, 0.4544], ["O", 0.1026, 0.8618, 0.8226], ["O", 0.826, 0.6433, 0.6147], ["O", 0.7506, 0.3037, 0.4053], ["O", 0.2961, 0.1506, 0.6413], ["O", 0.18, 0.5645, 0.7256], ["O", 0.0526, 0.3243, 0.9822], ["O", 0.0846, 0.8058, 0.3766], ["O", 0.7503, 0.176, 0.7491], ["O", 0.028, 0.3302, 0.7457], ["Pr", 0.397, 0.0053, 0.3673], ["Pr", 0.836, 0.3126, 0.6333], ["O", 0.702, 0.8018, 0.48], ["O", 0.2844, 0.8664, 0.2351], ["O", 0.6983, 0.7239, 0.069], ["O", 0.3091, 0.466, 0.3149], ["Pr", 0.3648, 0.4389, 0.1246], ["O", 0.3753, 0.6664, 0.1382], ["Pr", 0.0525, 0.8483, 0.1684], ["Pr", 0.5014, 0.4313, 0.4528], ["Si", 0.7821, 0.8337, 0.1114], ["Pr", 0.28, 0.6683, 0.3522], ["O", 0.14, 0.5634, 0.4879], ["O", 0.9265, 0.9202, 0.5017], ["O", 0.4351, 0.4973, 0.7241], ["O", 0.8474, 0.7866, 0.233], ["Pr", 0.6143, 0.6185, 0.2455], ["O", 0.7305, 0.5844, 0.4179], ["O", 0.8809, 0.8766, 0.0198], ["Si", 0.5436, 0.9357, 0.1519], ["Si", 0.138, 0.2706, 0.097], ["O", 0.6803, 0.948, 0.109]]}, "run_times": ["r²SCAN and HSE06 on the channel's crystal in our DFT code (4 atoms): 11 s on 16 vCPUs (Intel Xeon).", "melt, quench and vibrations of the glass with PET-MAD, 6 runs (99 atoms): 2,233 to 3,428 s each on 4 vCPUs (AMD EPYC).", "r²SCAN relaxation of the glass in our DFT code, 6 runs (99 atoms): 174 to 683 s each on 16 vCPUs (AMD EPYC, Intel Xeon).", "levels of the glass in our DFT code, once with HSE06 and twice with dielectric-dependent PBE0, 6 runs (99 atoms): 172 to 386 s each on 16 vCPUs (AMD EPYC, Intel Xeon).", "melt and quench of the insulator on the channel with PET-MAD, 10 runs (287 atoms): 838 to 1,955 s each on 16 vCPUs (AMD EPYC, Intel Xeon).", "r²SCAN relaxation of the stack in our DFT code, 10 runs (377 atoms): 480 to 1,326 s each on 16 vCPUs (AMD EPYC, Intel Xeon)."]}